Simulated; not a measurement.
{"formula": "BaCr10O15", "space_group": "Cmce", "property": "Bader charges", "method": {"name": "r²SCAN+U (U = 1 eV on Cr), with Bader's analysis of the density", "program": "our DFT code", "known_error": "In our tests on over 100 crystals, our DFT code's and VASP's mean charges of an element differed by 0.01 e in the median, and by about 0.3 e at most, in perchlorates, where our DFT code's match a calculation with all the electrons."}, "notes": ["Sites are numbered by element in the order of the structure's list, and are given only where an element's atoms differ by 0.05 e or more.", "A range is over the atoms of one site, which the magnetic order or its distortion makes unlike.", "A Bader charge is not an oxidation state: in a salt it's usually smaller, and in an alloy it also counts how the atoms share the space.", "Our own script averages the atoms' charges, and gives any maximum of the density on a bond between two like atoms of a non-metal or metalloid to those atoms.", "The remaining notes are on the crystal's structure and ground state.", "In our tests on oxides, the gap in r²SCAN with a U missed measured ones by 0.5 eV on average, and was about as often too wide as too narrow.", "r²SCAN+U can choose the wrong magnetic order, or give one to a crystal that really has none."], "caution": "The crystal's structure or ground state is in some doubt; see the notes after the results.", "values": {"mean_charges_e": {"Ba": 1.65, "Cr": 1.77, "O": -1.29}, "charges_of_unlike_sites_e": {"Cr1": 1.72, "Cr2": {"from": 1.69, "to": 1.83}, "Cr3": 1.8, "O1": -1.34, "O2": -1.32, "O3": -1.25, "O4": -1.27, "O5": -1.29, "O6": -1.29}, "mean_basin_volumes_Å3": {"Ba": 22.8, "Cr": 7.9, "O": 11.6}}, "structure": {"cell": {"a": 11.528, "b": 10.146, "c": 9.447}, "sites": [["Ba", "4a", 0, 0, 0], ["Cr", "8f", 0, 0.1826, 0.3651], ["Cr", "16g", 0.1265, 0.0838, 0.6422], ["Cr", "16g", 0.2453, 0.1642, 0.1167], ["O", "4b", 0.5, 0, 0], ["O", "8d", 0.2553, 0, 0], ["O", "8e", 0.25, 0.3164, 0.25], ["O", "8f", 0, 0.1473, 0.7577], ["O", "16g", 0.1295, 0.2367, 0.5037], ["O", "16g", 0.1308, 0.091, 0.2577]], "relaxed_in": "r²SCAN+U (U = 1 eV on Cr)", "starting_structure": "a measured one from the Crystallography Open Database"}, "ground_state": {"method": "r²SCAN+U", "program": "our DFT code", "energy_above_hull_meV_per_atom": 39, "magnetic_order": "antiferromagnetic"}, "notes_on_the_results": {"notes": ["The remaining notes are on the crystal's structure and ground state.", "The lowest calculated mixture of competing phases rests on the fitted energy of Cr, with which that metal's compounds are usually off by 0.1 eV for each of its atoms, and seldom by over 0.3. Alloys and other metal-rich compounds of Cr are left out in r²SCAN+U, and one of them might lower the mixture.", "In its magnetic order, a distortion strains the crystal by up to 0.4% and shifts atoms by up to 0.06 Å, which is averaged out in the structure that is given."]}, "run_times": {"this_property": ["Our DFT code, r²SCAN+U single point with Bader charges (104 atoms, 96 k-points, spin-polarised): 7.5 min on 32 vCPUs (AMD EPYC)."]}}